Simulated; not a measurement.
{"formula": "Sc2CoNiIn4", "space_group": "Amm2", "property": "Bader charges", "method": {"name": "r²SCAN, with Bader's analysis of the density", "program": "our DFT code", "known_error": "In our tests on over 100 crystals, our DFT code's and VASP's mean charges of an element differed by 0.01 e in the median, and by about 0.3 e at most, in perchlorates, where our DFT code's match a calculation with all the electrons."}, "notes": ["A Bader charge is not an oxidation state: in a salt it's usually smaller, and in an alloy it also counts how the atoms share the space.", "Our own script averages the atoms' charges, and gives any maximum of the density on a bond between two like atoms of a non-metal or metalloid to those atoms.", "Electrons between the atoms, as in an electride, count as an atom's unless the density has a maximum there.", "The remaining notes are on the crystal's structure and ground state.", "r²SCAN puts the magnetic metals Cr, Fe and Co too low in energy beside many of their compounds, so one that has been made can seem unstable, most of all where that element is among its competing phases.", "r²SCAN can give a metal moments that are too large, or that the real one lacks, and can choose the wrong order."], "caution": "The crystal's structure or ground state is in some doubt; see the notes after the results.", "values": {"mean_charges_e": {"Sc": 1.52, "Co": -0.88, "Ni": -0.95, "In": -0.3}, "mean_basin_volumes_Å3": {"Sc": 12.7, "Co": 17.8, "Ni": 17.7, "In": 22.8}}, "structure": {"cell": {"a": 7.311, "b": 4.156, "c": 10.016}, "sites": [["Sc", "2a", 0, 0, 0], ["Sc", "2b", 0.5, 0, 0.1397], ["Co", "2a", 0, 0, 0.2868], ["Ni", "2b", 0.5, 0, 0.8587], ["In", "4c", 0.2025, 0, 0.7131], ["In", "4c", 0.2995, 0, 0.43]], "relaxed_in": "r²SCAN", "starting_structure": "a calculated one from the Open Quantum Materials Database"}, "ground_state": {"method": "r²SCAN", "program": "our DFT code", "energy_above_hull_meV_per_atom": 75, "magnetic_order": "antiferromagnetic"}, "notes_on_the_results": {"notes": ["The remaining notes are on the crystal's structure and ground state.", "Started from a learned potential's guess instead, DFT relaxes the crystal into another form, with space group Amm2 and 19.01 Å³ per atom, which is 6 meV per atom lower, and which the energy above the hull doesn't count."]}, "run_times": {"this_property": ["Our DFT code, r²SCAN single point with Bader charges (32 atoms, 160 k-points, spin-polarised): 5.2 min on 16 vCPUs (AMD EPYC)."]}}